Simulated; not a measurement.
{"material": "amorphous Ba₀.₇Al₀.₃O₁.₁₅ on 4H-SiC", "family": "amorphous insulators on GaN and silicon carbide", "design": {"channel": "4H-SiC", "host": "Ba", "guest": "Al", "share": 0.3, "nitrogen": 0}, "what": "one cell of amorphous Ba₀.₇Al₀.₃O₁.₁₅", "formula": "Al14Ba32O53", "method": "Quenched from the melt with the learned potential PET-MAD, which also gave the vibrations, and relaxed with its cell in r²SCAN (our DFT code). The gap with vibrations is from one snapshot, so its difference from the gap at rest is noisy. A gap is at Γ. It passes over one filled level for every 20 anions, and up to as many empty ones that are spread over fewer than ten atoms. Our DFT code is version 0.2.0, and VASP is version 6.6.1, in our patched build r10. PET-MAD gives forces in two ways, as the gradient of its energy and by a quicker direct prediction, which needn't agree with it. This cell was quenched with the gradient, and the glasses in the method's own check against measurements with the direct forces. The optical permittivity is from r²SCAN in VASP.", "check_against_measurements": {"summary": "Barriers for holes were compared with 18 photoemission values from three groups, mostly of simple oxides on GaN. A change of insulator within one group's values was 0.63 eV off, against 1.03 eV for predicting no change, but among the metal oxides alone it was hardly better than predicting no change. Barriers for electrons failed the same check (1.6 eV off, no better than no change), and oxynitrides, the interface's own dipole and the other properties are unchecked.", "properties": {"barrier for holes": {"bar": "missed, with an error in a change of 0.63 eV, where 0.5 was allowed and predicting no change gives 1.03", "least_change_taken_as_resolved": "0.65 eV"}}, "failed": {"barrier for electrons": "an error in a change of 1.63 eV, against a bar of 0.50 and 1.60 for predicting no change"}}, "known_limit": "Against 12 measured cases on GaN and SiC, ten of this method's conduction edges were within about 0.8 eV, as often high as low. MgO's was about 3 eV too low, and that of an oxide of Al and Ti 1.5 eV too high. So a change in the barrier for electrons between insulators was no better than predicting none.", "caveats": ["By our own rule, a cell is partly crystallised if its cations' strongest Bragg peak is over half a perfect crystal's. Glassy ones have 0.15 to 0.4 of it, and some lie between.", "The hybrid's gaps of these glasses can miss those of real films by about 2 eV either way. Silica's is 9.9 eV against a measured 8.9 (Afanas'ev and Stesmans, 2000), and MgO's barriers on GaN are 2.3 eV for holes and 0.1 for electrons, against a measured 1.2 and 2.8 (Supardan and colleagues, 2019)."], "quench_ps": 14.1, "partly_crystallised": false, "density_g_cm3": 4.704, "optical_permittivity_zz": 3.237, "gap_ev": {"r2scan": 2.902, "hse06": 3.813, "dielectric_dependent_pbe0": 5.023, "dielectric_dependent_pbe0_with_vibrations": 4.91}, "cations": {"Al": {"anions_around": 4.0, "median_bond_angstrom": 1.769}, "Ba": {"anions_around": 5.188, "median_bond_angstrom": 2.686}}, "largest_force_left_ev_angstrom": 0.053, "structure_from_learned_potential": {"lattice_angstrom": [[12.569, 0.0, 0.0], [0.0, 12.569, 0.0], [0.0, 0.0, 12.569]], "sites_fractional": [["O", 0.1531, 0.9113, 0.322], ["Ba", 0.6503, 0.8049, 0.8762], ["O", 0.2915, 0.4298, 0.1537], ["O", 0.0589, 0.6529, 0.1381], ["Ba", 0.0713, 0.5376, 0.4556], ["Ba", 0.7683, 0.0069, 0.6531], ["O", 0.8036, 0.4853, 0.1685], ["Ba", 0.5343, 0.6086, 0.3868], ["O", 0.0513, 0.395, 0.5945], ["O", 0.5234, 0.3261, 0.4322], ["Al", 0.5623, 0.3252, 0.2983], ["O", 0.2051, 0.5719, 0.614], ["Ba", 0.0058, 0.8352, 0.4494], ["O", 0.7643, 0.6701, 0.7599], ["O", 0.3643, 0.7999, 0.2372], ["Al", 0.8038, 0.5865, 0.4782], ["Al", 0.698, 0.039, 0.9814], ["Ba", 0.1923, 0.8665, 0.1186], ["O", 0.3744, 0.5516, 0.8268], ["Ba", 0.7953, 0.2396, 0.1223], ["O", 0.0531, 0.5232, 0.9606], ["O", 0.1162, 0.3309, 0.856], ["Ba", 0.5306, 0.2262, 0.7923], ["Al", 0.0269, 0.658, 0.9999], ["O", 0.4004, 0.6929, 0.5615], ["O", 0.5734, 0.459, 0.2469], ["Ba", 0.7283, 0.3271, 0.5161], ["O", 0.3917, 0.2698, 0.9419], ["O", 0.9243, 0.3391, 0.9862], ["Ba", 0.2509, 0.7182, 0.7547], ["Ba", 0.6986, 0.8436, 0.4173], ["O", 0.7286, 0.5048, 0.3939], ["Al", 0.4722, 0.3546, 0.5601], ["O", 0.3939, 0.6264, 0.0439], ["O", 0.6748, 0.1781, 0.967], ["O", 0.6985, 0.6627, 0.5361], ["Ba", 0.7776, 0.5372, 0.9223], ["O", 0.8697, 0.2781, 0.6483], ["O", 0.9026, 0.1177, 0.2705], ["Ba", 0.3083, 0.8467, 0.4223], ["Ba", 0.0123, 0.443, 0.1604], ["Al", 0.4454, 0.6371, 0.9145], ["Al", 0.7404, 0.7442, 0.6452], ["O", 0.6413, 0.7334, 0.2706], ["O", 0.8626, 0.5001, 0.5721], ["O", 0.3955, 0.4681, 0.5532], ["Ba", 0.5384, 0.5806, 0.6937], ["O", 0.0913, 0.3695, 0.333], ["Ba", 0.5151, 0.7907, 0.1233], ["Ba", 0.845, 0.6988, 0.202], ["O", 0.1918, 0.1781, 0.543], ["O", 0.0941, 0.7453, 0.913], ["Ba", 0.2258, 0.3739, 0.6778], ["Ba", 0.2936, 0.3594, 0.3322], ["O", 0.3681, 0.0211, 0.5242], ["O", 0.7268, 0.0579, 0.4369], ["O", 0.8974, 0.6587, 0.4045], ["Ba", 0.8785, 0.1953, 0.8379], ["Al", 0.0076, 0.4079, 0.8951], ["O", 0.2941, 0.0822, 0.7281], ["O", 0.2499, 0.057, 0.0936], ["O", 0.5807, 0.5933, 0.9228], ["Al", 0.3118, 0.1298, 0.5964], ["O", 0.7652, 0.9905, 0.8665], ["O", 0.3984, 0.2432, 0.5981], ["Ba", 0.4443, 0.1195, 0.0755], ["O", 0.9285, 0.4531, 0.7877], ["Al", 0.3171, 0.5839, 0.5318], ["Ba", 0.9467, 0.9118, 0.9386], ["O", 0.7962, 0.0273, 0.0865], ["Ba", 0.0185, 0.2374, 0.475], ["O", 0.584, 0.9639, 0.0111], ["O", 0.578, 0.3758, 0.6474], ["Ba", 0.2568, 0.4456, 0.9547], ["Ba", 0.13, 0.0878, 0.2527], ["O", 0.582, 0.0817, 0.6565], ["Ba", 0.5341, 0.1123, 0.465], ["O", 0.0072, 0.9651, 0.1269], ["Ba", 0.0959, 0.0091, 0.6521], ["O", 0.7033, 0.3109, 0.293], ["O", 0.4798, 0.2482, 0.2243], ["O", 0.8506, 0.9212, 0.3006], ["O", 0.8883, 0.6908, 0.9911], ["O", 0.4467, 0.7633, 0.8501], ["Ba", 0.4562, 0.9302, 0.6982], ["Al", 0.928, 0.4061, 0.6563], ["Ba", 0.2027, 0.1454, 0.905], ["Al", 0.716, 0.452, 0.2675], ["O", 0.2813, 0.5754, 0.396], ["Al", 0.8883, 0.9995, 0.1868], ["Ba", 0.9745, 0.6822, 0.7254], ["O", 0.9461, 0.0356, 0.4864], ["O", 0.6384, 0.8371, 0.6664], ["O", 0.113, 0.8128, 0.6282], ["Ba", 0.4828, 0.426, 0.0667], ["Al", 0.8534, 0.0435, 0.3832], ["O", 0.0227, 0.0613, 0.8291], ["Ba", 0.2603, 0.6231, 0.1986], ["O", 0.8539, 0.8143, 0.6061]]}, "structure_after_r2scan": {"lattice_angstrom": [[12.612, 0.128, 0.164], [0.128, 12.79, 0.435], [0.164, 0.435, 12.317]], "sites_fractional": [["O", 0.1555, 0.9122, 0.3205], ["Ba", 0.6601, 0.7988, 0.8786], ["O", 0.3053, 0.4226, 0.1593], ["O", 0.0614, 0.6497, 0.1329], ["Ba", 0.065, 0.5363, 0.4554], ["Ba", 0.7779, 0.0096, 0.6495], ["O", 0.8001, 0.5134, 0.1668], ["Ba", 0.5104, 0.6267, 0.3666], ["O", 0.0487, 0.3871, 0.5984], ["O", 0.5173, 0.3282, 0.4283], ["Al", 0.5733, 0.3361, 0.2971], ["O", 0.1948, 0.5664, 0.6239], ["Ba", 0.0043, 0.832, 0.4479], ["O", 0.7685, 0.6675, 0.7647], ["O", 0.3722, 0.7705, 0.2643], ["Al", 0.7991, 0.5923, 0.4779], ["Al", 0.6956, 0.037, 0.9739], ["Ba", 0.1921, 0.8668, 0.1329], ["O", 0.3762, 0.5577, 0.8403], ["Ba", 0.7644, 0.2323, 0.1284], ["O", 0.0421, 0.5186, 0.9601], ["O", 0.1096, 0.3238, 0.8729], ["Ba", 0.5338, 0.2219, 0.7934], ["Al", 0.0262, 0.6535, 0.9948], ["O", 0.3939, 0.6759, 0.5534], ["O", 0.5739, 0.4697, 0.2429], ["Ba", 0.7252, 0.3369, 0.5213], ["O", 0.3791, 0.2667, 0.9342], ["O", 0.9103, 0.3389, 0.9997], ["Ba", 0.2553, 0.7156, 0.7482], ["Ba", 0.6911, 0.8487, 0.4088], ["O", 0.7181, 0.5227, 0.3964], ["Al", 0.4669, 0.351, 0.5604], ["O", 0.4052, 0.6351, 0.0537], ["O", 0.6773, 0.1754, 0.9514], ["O", 0.7047, 0.6748, 0.5403], ["Ba", 0.7796, 0.5352, 0.9382], ["O", 0.8655, 0.2779, 0.6546], ["O", 0.9006, 0.1176, 0.2527], ["Ba", 0.304, 0.8501, 0.4441], ["Ba", 0.9936, 0.4417, 0.1671], ["Al", 0.4496, 0.6418, 0.9176], ["Al", 0.7485, 0.7487, 0.6473], ["O", 0.6403, 0.7498, 0.2574], ["O", 0.8586, 0.4964, 0.5694], ["O", 0.3822, 0.457, 0.5649], ["Ba", 0.5384, 0.5742, 0.6917], ["O", 0.0851, 0.3736, 0.338], ["Ba", 0.5022, 0.8033, 0.1182], ["Ba", 0.8449, 0.7117, 0.1981], ["O", 0.1984, 0.1737, 0.5232], ["O", 0.0914, 0.7348, 0.8936], ["Ba", 0.2195, 0.3627, 0.685], ["Ba", 0.2861, 0.3545, 0.3515], ["O", 0.381, 0.0222, 0.5281], ["O", 0.7312, 0.0533, 0.4311], ["O", 0.8973, 0.661, 0.4017], ["Ba", 0.8798, 0.1929, 0.8487], ["Al", 1.0, 0.4026, 0.9045], ["O", 0.2849, 0.0766, 0.7263], ["O", 0.2566, 0.0529, 0.1028], ["O", 0.5819, 0.5881, 0.9195], ["Al", 0.3136, 0.1273, 0.5917], ["O", 0.7671, 0.9828, 0.8646], ["O", 0.3952, 0.2386, 0.5983], ["Ba", 0.4447, 0.1293, 0.0768], ["O", 0.9251, 0.4467, 0.7902], ["Al", 0.3071, 0.5725, 0.5355], ["Ba", 0.949, 0.9042, 0.9311], ["O", 0.7906, 0.0246, 0.082], ["Ba", 0.0141, 0.2382, 0.4806], ["O", 0.5743, 0.9742, 0.0008], ["O", 0.5708, 0.3736, 0.6463], ["Ba", 0.2553, 0.4327, 0.959], ["Ba", 0.1237, 0.0903, 0.2553], ["O", 0.5936, 0.0915, 0.6556], ["Ba", 0.543, 0.1181, 0.4622], ["O", 0.0101, 0.9662, 0.1156], ["Ba", 0.1021, 0.005, 0.6437], ["O", 0.7153, 0.3326, 0.3042], ["O", 0.531, 0.2501, 0.208], ["O", 0.8576, 0.9233, 0.2991], ["O", 0.8893, 0.6933, 0.9859], ["O", 0.453, 0.7683, 0.8504], ["Ba", 0.467, 0.9426, 0.7152], ["Al", 0.9236, 0.4021, 0.6592], ["Ba", 0.1972, 0.1343, 0.9067], ["Al", 0.714, 0.4724, 0.27], ["O", 0.2703, 0.556, 0.4003], ["Al", 0.8905, 0.0014, 0.176], ["Ba", 0.9764, 0.6643, 0.7321], ["O", 0.9541, 0.0386, 0.4739], ["O", 0.6486, 0.8445, 0.6669], ["O", 0.1472, 0.822, 0.5996], ["Ba", 0.4883, 0.4345, 0.0636], ["Al", 0.8578, 0.043, 0.3748], ["O", 0.0246, 0.0583, 0.8219], ["Ba", 0.2601, 0.6127, 0.1973], ["O", 0.8675, 0.8136, 0.6137]]}, "run_times": ["r²SCAN and HSE06 on the channel's crystal in our DFT code (8 atoms): 8 s on 16 vCPUs (Intel Xeon).", "melt and quench of the insulator on the channel with PET-MAD, 10 runs (266 atoms): 918 to 1,415 s each on 16 vCPUs (AMD EPYC).", "r²SCAN relaxation of the stack in our DFT code, 10 runs (362 atoms): 272 to 415 s each on 16 vCPUs (AMD EPYC).", "melt, quench and vibrations of the glass with PET-MAD, on its energy's gradient, 6 runs (99 atoms): 2,522 to 2,604 s each on 4 vCPUs (AMD EPYC).", "r²SCAN relaxation of the glass in our DFT code, 6 runs (99 atoms): 141 to 354 s each on 16 vCPUs (AMD EPYC, Intel Xeon).", "levels of the glass in our DFT code, once with HSE06 and twice with dielectric-dependent PBE0, 6 runs (99 atoms): 276 to 429 s each on 16 vCPUs (AMD EPYC, Intel Xeon)."]}